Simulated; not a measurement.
{"material": "an amorphous solid of 35.0% As, 65.0% Se by atoms", "nominal_atomic_percent": {"As": 35.0, "Se": 65.0}, "how_its_cells_were_made": "A learned potential (a NEP) cooled 6 melts of about 99 atoms (starting temperature 1200 K) at 0.7 K/ps, under 0.3 GPa, and another, PET-MAD, annealed them. VASP, in r²SCAN+rVV10 without spin, then relaxed each glass's atoms and volume at 0 K. The melts were cooled under a load, which was chosen to bring six trial glasses near their measured densities. So fast a quench leaves more disorder than a real glass has, and the composition may really crystallise or unmix.", "cell": "Number 2 of 6. One cell's values scatter about the glass's.", "atoms_in_the_cell": {"As": 34, "Se": 64}, "structure": {"method": "A learned potential's quench, last relaxed in r²SCAN+rVV10 by our DFT code.", "cubic_cell_side_angstrom": 14.149, "positions_angstrom": {"As": [[1.64, 4.73, 2.69], [5.33, 11.11, 6.21], [0.57, 7.86, 8.16], [11.14, 6.25, 11.12], [12.7, 10.86, 8.66], [10.45, 9.47, 0.2], [2.93, 8.33, 0.1], [13.68, 0.11, 4.87], [10.53, 1.94, 4.25], [7.79, 9.13, 8.17], [3.81, 13.22, 0.26], [0.27, 8.61, 4.2], [2.19, 2.84, 7.47], [0.11, 5.55, 10.85], [4.65, 0.92, 9.62], [7.2, 6.31, 6.48], [6.08, 4.16, 10.69], [6.86, 3.22, 1.76], [9.61, 13.52, 10.02], [7.41, 10.65, 11.22], [1.26, 13.86, 12.21], [6.73, 10.16, 0.71], [3.03, 13.99, 5.68], [8.48, 2.74, 8.85], [4.16, 6.42, 8.87], [3.95, 4.03, 0.05], [13.19, 0.03, 9.99], [11.09, 6.67, 7.41], [7.69, 0.04, 1.11], [1.57, 10.43, 11.95], [9.12, 12.71, 13.75], [0.87, 11.35, 5.86], [11.58, 11.92, 2.57], [4.39, 8.8, 3.34]], "Se": [[13.87, 6.44, 5.22], [8.45, 13.4, 3.27], [13.37, 1.02, 12.17], [0.05, 5.52, 8.43], [2.65, 9.83, 1.99], [7.58, 11.29, 7.12], [3.89, 5.33, 2.1], [10.67, 3.17, 6.34], [7.78, 0.42, 8.84], [4.95, 7.39, 6.79], [3.11, 5.58, 12.53], [5.73, 9.57, 9.73], [13.13, 8.75, 9.79], [1.93, 5.8, 4.86], [2.33, 0.92, 8.99], [3.55, 2.16, 5.53], [4.51, 12.97, 10.95], [5.34, 13.52, 6.19], [9.28, 9.72, 9.97], [1.96, 4.0, 11.16], [12.96, 10.13, 5.45], [12.31, 4.14, 11.12], [13.81, 2.27, 3.88], [6.24, 3.62, 8.31], [13.81, 4.9, 14.12], [0.4, 6.46, 1.57], [3.84, 9.94, 12.67], [5.85, 8.07, 1.5], [8.2, 1.18, 4.55], [9.36, 0.39, 12.21], [0.78, 11.68, 8.26], [10.68, 7.06, 0.45], [2.53, 8.05, 9.61], [5.8, 7.27, 10.45], [14.12, 2.36, 6.94], [5.73, 13.51, 12.91], [8.29, 3.39, 11.21], [2.18, 9.29, 5.58], [8.21, 8.01, 5.03], [11.14, 1.01, 9.18], [13.11, 1.7, 1.61], [11.31, 13.11, 0.48], [2.42, 0.98, 13.88], [9.94, 8.73, 6.49], [9.65, 5.92, 9.19], [4.73, 2.37, 11.55], [8.85, 10.12, 1.93], [8.85, 2.14, 0.94], [13.8, 12.84, 2.72], [12.07, 3.7, 1.03], [12.41, 12.01, 10.78], [11.32, 14.14, 5.41], [6.29, 4.61, 13.94], [8.01, 4.9, 3.05], [9.49, 5.94, 12.88], [2.79, 13.33, 3.4], [7.55, 8.97, 12.91], [0.74, 8.56, 13.22], [10.07, 5.36, 5.62], [12.32, 9.72, 1.7], [4.78, 0.0, 2.27], [6.16, 5.36, 4.51], [5.73, 10.76, 3.85], [0.75, 11.97, 13.61]]}}, "density": {"method": "The volume that VASP's r²SCAN+rVV10 gave after the learned potential's quench.", "known_error": "It was about 4% under the measured density in 32 chalcogenide glasses and films.", "g_per_cm3": 4.46}, "thermal_conductivity": {"method": "Calculated by the harmonic theory of Allen and Feldman, in r²SCAN+rVV10 without spin, by our plane-wave PAW DFT code. That relaxed the cell's atoms again at its volume, to 0.003 eV/Å, and found its force constants by perturbation theory, at 300 eV and Γ. They were interpolated to 4×4×4 wavevectors, with the long-ranged forces of the Born charges. A mode's diffusivity sums its couplings to the others by the heat flux, and we gave that sum's delta function a Gaussian's standard deviation of 0.37 meV, which is four spacings of the lower half of the modes. The modes have Bose–Einstein statistics, and the structure is frozen at every temperature. Anharmonicity, the long free paths of sound waves, any electrons' heat and a film's interfaces are left out.", "known_error": "It usually reads low, and it failed its check on changes. For about 35 chalcogenide glasses and films at room temperature, it gave a median of about 0.75 of the measured value, and 0.6 to 1.15 for eight in ten. Most bulk selenides read about 0.7, as did Ge₂Sb₂Te₅, the best-measured film, while one laboratory's films and two Te-rich glasses mostly read high. It followed the changes among bulk Ge–Ga–Se glasses, but among like tellurides it did worse than assuming none. Other temperatures are unchecked, and many such glasses soften or crystallise below 600 K.", "at_300_k_w_per_m_k": 0.167, "along_x_y_and_z_at_300_k_w_per_m_k": [0.159, 0.146, 0.197], "by_temperature_w_per_m_k": {"100 K": 0.149, "150 K": 0.159, "200 K": 0.163, "250 K": 0.166, "300 K": 0.167, "400 K": 0.168, "500 K": 0.169, "600 K": 0.169}}, "dielectric_response": {"method": "Perturbation theory in r²SCAN+rVV10 by our DFT code, on one shifted k-point, with the ions' part from the harmonic modes at Γ. One soft mode can dominate that part in a cell.", "known_error": "These weren't checked against measurements, and defect levels in a quenched cell's gap can inflate them. In 99 chalcogenide cells the electronic constant was a median 6% above that of a method in VASP, and the static one 9%.", "electronic_dielectric_constant": 8.52, "static_dielectric_constant": 12.2, "mean_born_charges_e": {"As": 1.86, "Se": -0.99}}, "run_times": ["r²SCAN+rVV10 relaxation, perturbation theory with a field and Allen–Feldman sums in our DFT code (98 atoms): 1,213 s on 16 vCPUs (AMD EPYC)."]}